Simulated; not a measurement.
{"formula": "KGaCr2O8", "space_group": "C2/m", "property": "Bader charges", "method": {"name": "r²SCAN, with Bader's analysis of the density", "program": "our DFT code", "known_error": "In our tests on over 100 crystals, our DFT code's and VASP's mean charges of an element differed by 0.01 e in the median, and by about 0.3 e at most, in perchlorates, where our DFT code's match a calculation with all the electrons."}, "notes": ["Sites are numbered by element in the order of the structure's list, and are given only where an element's atoms differ by 0.05 e or more.", "A Bader charge is not an oxidation state: in a salt it's usually smaller, and in an alloy it also counts how the atoms share the space.", "Our own script averages the atoms' charges, and gives any maximum of the density on a bond between two like atoms of a non-metal or metalloid to those atoms.", "The remaining notes are on the crystal's structure and ground state.", "In a chromate or an alkali metal's vanadate, the gap in r²SCAN can be too wide, as four were by 15 to 23% in our tests."], "values": {"mean_charges_e": {"K": 0.91, "Ga": 2.1, "Cr": 2.22, "O": -0.93}, "charges_of_unlike_sites_e": {"O1": -0.92, "O2": -0.8, "O3": -1.0}, "mean_basin_volumes_Å3": {"K": 19.9, "Ga": 6.8, "Cr": 7.2, "O": 16.3}}, "structure": {"cell": {"a": 8.53, "b": 5.441, "c": 7.676, "beta": 95.2}, "sites": [["K", "2a", 0, 0, 0], ["Ga", "2c", 0, 0, 0.5], ["Cr", "4i", 0.3757, 0, 0.7038], ["O", "4i", 0.2288, 0, 0.552], ["O", "4i", 0.3165, 0, 0.8951], ["O", "8j", 0.0162, 0.2485, 0.3181]], "relaxed_in": "r²SCAN", "starting_structure": "a calculated one from the Materials Cloud three-dimensional crystals database, as copied in the data set Massive Atomic Diversity"}, "ground_state": {"method": "r²SCAN", "program": "our DFT code", "energy_above_hull_meV_per_atom": 0, "magnetic_order": "none"}, "notes_on_the_results": {"notes": ["The basins leave out 3% of the cell, where the density is under 0.001 electrons per bohr³."]}, "run_times": {"this_property": ["Our DFT code, r²SCAN single point with Bader charges (12 atoms, 240 k-points): 23 s on 4 vCPUs (AMD EPYC)."]}}